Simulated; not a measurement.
{"formula": "Zr3AgO", "space_group": "Pm-3m", "property": "optical response and colour of a metal", "method": {"name": "r²SCAN", "program": "dft", "known_error": "In our tests on 21 metals, its reflectance near 633 nm missed the measured one by 4 percentage points in the median, but by 19 to 28 in copper, TiN and AuAl₂, and in an earlier test by 38 in VN."}, "notes": ["The spectrum is that of independent particles, without local fields or spin–orbit coupling. The free electrons' damping isn't calculated, but taken as 0.1 eV. The transitions between bands are smeared by 0.1 eV, and their lifetimes, which would smooth peaks and dips, are left out.", "A reflectance is a flat surface's at normal incidence, and the colour is that of its mirror reflection in daylight. They and ε are means over polarisations. The film is free-standing and has that mean ε, and the sunlight is AM1.5G. The sphere is far smaller than the wavelength, and a value for a range is a mean over photon energy. The dip is the lowest clear local minimum from 390 to 750 nm, and its place is only rough.", "r²SCAN puts the filled d bands of Ag too high, so any transitions from them begin too low, in a true metal by some tenths of an eV. These are the figures of the magnetic order that is given, and can change much with that order. The plasma energy and colour can be far off if the moments are false.", "The lowest plasmon is taken as the first energy at which ε₁ rises through zero with an ε₂ under 2, or under 5 if that zero is sharp. The strongest peak of energy loss can lie far higher. Over 8 eV ε₁ often grazes zero, so the plasmon can be many eV wide, and another zero could have counted. Its energy hasn't been tested against measurement."], "caution": "The crystal's structure or ground state is in some doubt; see the notes after the results.", "structure": {"cell": {"a": 4.448}, "sites": [["Zr", "3c", 0, 0.5, 0.5], ["Ag", "1a", 0, 0, 0], ["O", "1b", 0.5, 0.5, 0.5]], "relaxed_in": "r²SCAN", "starting_structure": "a calculated one from the Alexandria database"}, "values": {"unscreened_plasma_energy_of_free_electrons_eV": 3.69, "lowest_plasmon_eV": 15.36, "interband_onset_eV": null, "reflectance_percent": {"450 nm": 56, "550 nm": 55, "633 nm": 52, "650 nm": 52}, "permittivity_at_633_nm": {"ε1": 1.6, "ε2": 19}, "dip_in_reflectance": {"wavelength_nm": 650, "reflectance_percent": 52}, "interband_ε2": {"0.5 eV": 62, "0.75 eV": 42, "1 eV": 29, "1.25 eV": 25, "1.5 eV": 22, "2 eV": 20, "3 eV": 11, "5 eV": 7.6}, "colour_CIELAB": {"L*": 79, "a*": -1, "b*": -1, "C*": 1}, "sunlight_absorbed_by_an_opaque_piece_percent": 42, "daylight_through_a_10_nm_film_percent": 23, "absorption_of_a_small_sphere_in_water_um2_per_um3": {"400 to 700 nm": 16, "700 to 1350 nm": 6.1}, "mean_interband_ε2_from_800_to_2500_nm": 34}, "ground_state": {"method": "r²SCAN", "program": "dft", "energy_above_hull_meV_per_atom": 128, "magnetic_order": "ferromagnetic", "kind_of_order_is_decided_in_this_method": false}, "notes_on_the_results": {"notes": ["The mean ε₁ first rises through zero at 1.78 eV, but with an ε₂ of 19 that is too damped to count as a plasmon. The lowest zero that is sharp, or has little loss, is the plasmon at 15.36 eV.", "Up to 8 eV, the mean ε₂ of the transitions between bands has local peaks of 9.6 at 3.9 eV and 10 at 5.4 eV. It is already over 1 at 0.3 eV, the lowest energy that is looked at, so no onset is given. A clear window, in which it stays under 1 just above the plasmon, is looked for only where the plasmon lies under 5 eV.", "Between 0.5 and 5 eV, a small sphere of it in water absorbs with its most prominent peak at 4.44 eV, where its cross-section for each volume is 66 μm² per μm³ and ε is −0.59 + 5.6i. The sphere's plasmon needs ε₁ near −3.5 and a small ε₂.", "The remaining notes are on the crystal's structure and ground state.", "The magnetic order is undecided, since the lowest states are too close to rank with confidence. DFT often gives a metal weak moments that the real one lacks, so this one's may not be real."]}, "run_times": {"this_property": ["r²SCAN single point with independent-particle optics (5 atoms, 11×11×11 k-mesh, 74 bands, k·p interpolation between the k-points, spin-polarised): 78 s on 4 vCPUs (Intel Xeon)."]}}